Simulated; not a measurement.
{"material": "amorphous SiO₂/largely crystalline HfO₂ with an oxide layer of 75% Nb and 25% Y", "family": "dipole layers between amorphous silica and largely crystalline hafnia", "design": {"dopant": "Y", "codopant": "Nb", "share": 75}, "added_cations_1e14_per_cm2": {"Nb": 5.44, "Y": 1.81}, "method": "Learned potentials made this structure. NEP89 quenched the two films, and PET-MAD relaxed them, and then, with every mass set to 25 u, melted the middle of the stack at 5000 K, held it at 3200 K for 4.5 ps, cooled it to 1400 K in 9 ps and then to 100 K, and relaxed it. r²SCAN at 500 eV (PAW, Γ point, dipole correction) then relaxed it for up to 12 steps, towards 0.12 eV/Å. Atoms tagged 0 stayed where the potentials put them, and those tagged 2 moved as one body. The undoped stacks' and crystalline oxides' values were calculated beforehand in the DFT code, with the same PAW files. A threshold shift is the vacuum step of a blank, which is the same stack with a layer of HfO₂, less this stack's.", "check_against_measurements": "This method missed its check: for six elements, differences between mean shifts were 0.32 V off, where 0.25 was allowed and predicting no change gives 0.44. That supports a large change's direction, and not its size. The other quantities are unchecked. No measured shift was compared for Nb. Measured with Y alone, in other stacks: −0.14 V for 0.1 nm of its oxide, and −0.22 V for 0.7 nm (Zheng et al., IEEE Transactions on Electron Devices, 2022).", "limits": "There is no silicon channel, gate metal or fixed charge, and the layer was put at the interface by hand. The potentials have no explicit long-range electrostatics. PET-MAD's energies favour large dipoles more than r²SCAN's do, so it probably exaggerates differences between layers. The slab's free faces can set its gap. The melt's height is fixed by an assumed volume for each oxide, which the added thickness mostly repeats.", "note": "This is one small glass. Its step scatters from glass to glass by 0.6 to 1.2 V, depending on the layer, so only the mean of many is a prediction. A state's shares are as the DFT code divides it among the atoms, and another division would give other shares.", "zero_of_the_shifts": "The blank only adds HfO₂ to HfO₂, which should shift nothing, yet its vacuum step lies 0.26 ± 0.05 V from that of the stack with no layer, for an unknown cause. So the zero of these shifts is unsure by about that much, and those from the blank were mostly more negative than the measured ones. This layer's mean shift is negative from the blank and positive from the stack with no layer, so the calculation doesn't show which way it moves a threshold.", "threshold_shift_of_all_cells_V": {"mean": -0.268, "standard_error": 0.062, "cells": 126, "mean_from_the_stack_with_no_layer": 0.007}, "r2SCAN": {"vacuum_step_hafnia_less_silica_eV": -1.83, "slab_gap_eV": 3.593, "highest_filled_state_shares": {"O": 0.92, "Si": 0.0, "Hf": 0.03, "Nb": 0.02, "Y": 0.03}, "lowest_empty_state_shares": {"O": 0.32, "Si": 0.0, "Hf": 0.16, "Nb": 0.52, "Y": 0.01}, "threshold_shift_V": 0.185, "largest_force_left_eV_per_angstrom": 0.102, "dopants": {"Nb": {"effective_coordination_number": 4.31, "oxygen_bond_angstrom": 1.892, "share_of_its_oxygens_on_Si": 0.28, "share_of_its_oxygens_on_Hf": 0.48}, "Y": {"effective_coordination_number": 4.89, "oxygen_bond_angstrom": 2.225, "share_of_its_oxygens_on_Si": 0.27, "share_of_its_oxygens_on_Hf": 0.55}}, "Si_O_Si_bridges": 44, "oxygens_on_one_Si": 8, "O_O_bonds": 0}, "structure_from_the_learned_potentials": {"cell_angstrom": [10.5, 10.5, 30.0], "elements": "O O O O O O Si Si Si O O O Si O Si Si Si Si O O O O O Si O O O Si O O Si O O O Si O O O Si O O Si O O O O O Si Si O Si O O O O O Si O O Si O Si O Si Si Si O O Si O O O O Hf Hf O Hf Hf O O Hf O O O Hf O O O O O O O Hf O Hf O O O O O Hf Hf O O O Hf Hf Hf O Hf O Hf O O O Hf O Hf O O O O O Hf O O O O O Hf O O Hf O Hf O O O Hf O O Hf Hf O Nb O Y O O O O O O Nb Y O Nb O O O O O O Nb Nb O O O Nb O", "tags": "11001100000011010001100001110101101101101100000100001011100001010101011112222112122221212122212121222122211211112112121221211112221211111111221211111111111111111111111111", "positions_angstrom": [[4.355, 1.8, 13.708], [3.147, 4.06, 13.027], [2.245, 6.961, 6.215], [9.739, 0.756, 5.428], [0.172, 1.236, 11.039], [7.143, 10.298, 10.303], [4.377, 3.445, 6.996], [8.325, 4.834, 6.776], [2.793, 5.748, 7.143], [3.972, 4.904, 6.364], [1.731, 2.239, 9.066], [9.006, 8.667, 5.756], [4.25, 9.118, 11.757], [3.81, 7.967, 10.675], [6.05, 4.673, 9.004], [7.493, 0.468, 11.729], [5.438, 9.182, 6.832], [8.047, 7.608, 6.553], [8.058, 1.578, 7.199], [2.549, 2.056, 11.574], [3.282, 5.456, 10.878], [2.16, 9.079, 7.965], [0.265, 2.458, 7.005], [9.608, 6.411, 8.787], [4.755, 3.789, 8.556], [7.007, 3.867, 9.995], [3.251, 6.637, 13.326], [10.43, 10.206, 11.458], [3.973, 8.956, 6.157], [9.321, 4.609, 12.703], [6.451, 1.424, 7.077], [7.633, 2.074, 11.689], [2.027, 9.044, 15.034], [10.213, 9.863, 7.635], [10.338, 5.035, 11.514], [0.51, 3.753, 10.787], [1.187, 9.284, 5.558], [5.551, 6.064, 9.682], [3.773, 2.668, 12.456], [9.506, 5.06, 7.889], [9.609, 5.966, 10.363], [1.914, 10.002, 13.774], [5.422, 9.258, 8.475], [1.712, 4.614, 7.615], [3.032, 2.526, 6.882], [6.487, 8.022, 6.426], [5.645, 2.652, 6.364], [4.004, 6.545, 9.927], [9.346, 2.083, 6.339], [3.34, 6.514, 8.456], [2.411, 8.58, 6.429], [6.914, 4.845, 7.623], [5.964, 8.455, 15.478], [8.411, 7.38, 8.162], [0.362, 9.36, 10.14], [6.482, 0.165, 12.955], [1.272, 2.342, 10.622], [0.404, 7.352, 8.559], [8.251, 6.157, 5.839], [1.647, 2.975, 7.637], [6.047, 0.08, 6.273], [2.669, 5.473, 12.383], [5.942, 1.275, 8.609], [6.588, 3.297, 11.438], [10.173, 9.781, 6.014], [5.733, 10.44, 9.524], [8.738, 3.546, 5.855], [4.668, 10.348, 10.744], [0.667, 8.96, 8.579], [5.041, 2.818, 11.437], [3.159, 9.801, 12.742], [5.29, 8.352, 12.783], [0.636, 8.736, 18.909], [2.116, 4.444, 23.04], [9.113, 4.437, 23.046], [0.364, 0.302, 22.748], [0.37, 7.027, 24.141], [7.526, 9.242, 20.034], [8.877, 10.134, 12.052], [7.368, 5.552, 22.761], [7.743, 10.454, 16.95], [7.368, 0.303, 22.755], [5.619, 5.883, 24.572], [0.349, 3.024, 22.557], [3.866, 1.774, 24.141], [9.368, 9.612, 20.934], [2.114, 0.634, 24.558], [2.926, 5.266, 18.282], [5.613, 3.072, 24.525], [2.048, 9.526, 20.951], [2.125, 8.327, 24.504], [3.884, 8.276, 22.552], [0.361, 1.775, 24.14], [5.072, 6.892, 19.698], [3.874, 7.029, 24.14], [6.691, 4.483, 12.495], [9.12, 8.324, 24.518], [8.703, 9.045, 16.071], [2.12, 5.887, 24.564], [2.108, 3.074, 24.507], [5.62, 9.689, 23.036], [0.703, 7.551, 20.467], [9.116, 0.629, 24.566], [3.869, 0.303, 22.746], [5.624, 8.325, 24.516], [4.903, 1.666, 18.205], [7.604, 2.799, 20.422], [5.619, 4.438, 23.048], [9.334, 1.918, 20.276], [3.843, 8.791, 20.233], [2.183, 4.151, 20.974], [6.904, 5.886, 19.593], [5.611, 0.629, 24.563], [3.985, 3.073, 19.484], [0.138, 3.523, 18.39], [7.364, 1.775, 24.148], [5.676, 9.436, 20.924], [9.115, 9.688, 23.039], [2.617, 6.988, 20.509], [9.123, 5.882, 24.57], [3.874, 3.024, 22.559], [5.899, 5.873, 14.453], [3.872, 5.551, 22.756], [0.017, 0.202, 19.515], [0.651, 9.697, 12.802], [8.117, 2.128, 17.062], [8.104, 7.38, 19.927], [9.107, 3.072, 24.523], [7.362, 3.022, 22.563], [2.118, 9.693, 23.032], [0.451, 5.745, 19.584], [0.366, 5.55, 22.755], [3.757, 5.242, 20.088], [1.318, 1.721, 20.194], [0.206, 3.618, 20.346], [6.488, 6.121, 17.659], [7.77, 0.595, 14.948], [6.521, 9.201, 18.191], [3.166, 1.886, 20.781], [8.954, 4.408, 20.995], [0.364, 8.274, 22.555], [7.372, 7.029, 24.147], [5.35, 7.74, 17.342], [7.374, 8.273, 22.557], [1.189, 4.935, 17.661], [1.08, 5.775, 12.251], [7.822, 8.986, 14.15], [0.615, 0.674, 17.486], [1.657, 0.996, 14.486], [5.714, 0.753, 16.452], [3.909, 0.461, 19.654], [8.219, 6.94, 13.52], [7.668, 4.113, 18.839], [7.858, 5.217, 13.819], [1.846, 8.256, 16.944], [6.466, 1.496, 19.498], [7.312, 3.726, 16.906], [5.723, 4.589, 20.828], [8.717, 10.369, 18.7], [6.642, 3.055, 14.869], [3.211, 1.476, 16.988], [5.535, 3.364, 17.291], [0.673, 6.419, 16.784], [1.592, 1.708, 16.271], [4.753, 7.226, 14.359], [1.455, 3.59, 16.217], [3.837, 7.129, 16.063], [3.666, 8.608, 18.236], [6.046, 1.377, 14.645], [8.304, 4.843, 15.647]]}, "structure_after_r2SCAN": {"cell_angstrom": [10.5, 10.5, 30.0], "elements": "O O O O O O Si Si Si O O O Si O Si Si Si Si O O O O O Si O O O Si O O Si O O O Si O O O Si O O Si O O O O O Si Si O Si O O O O O Si O O Si O Si O Si Si Si O O Si O O O O Hf Hf O Hf Hf O O Hf O O O Hf O O O O O O O Hf O Hf O O O O O Hf Hf O O O Hf Hf Hf O Hf O Hf O O O Hf O Hf O O O O O Hf O O O O O Hf O O Hf O Hf O O O Hf O O Hf Hf O Nb O Y O O O O O O Nb Y O Nb O O O O O O Nb Nb O O O Nb O", "tags": "11001100000011010001100001110101101101101100000100001011100001010101011112222112122221212122212121222122211211112112121221211112221211111111221211111111111111111111111111", "positions_angstrom": [[4.624, 1.868, 13.662], [3.228, 4.049, 13.022], [2.245, 6.961, 6.215], [9.739, 0.756, 5.428], [0.295, 1.294, 11.097], [7.21, 10.281, 10.238], [4.377, 3.445, 6.996], [8.325, 4.834, 6.776], [2.793, 5.748, 7.143], [3.972, 4.904, 6.364], [1.731, 2.239, 9.066], [9.006, 8.667, 5.756], [4.309, 9.116, 11.676], [3.81, 7.994, 10.604], [6.05, 4.673, 9.004], [7.582, 0.448, 11.655], [5.438, 9.182, 6.832], [8.047, 7.608, 6.553], [8.058, 1.578, 7.199], [2.707, 2.05, 11.546], [3.351, 5.468, 10.891], [2.16, 9.079, 7.965], [0.265, 2.458, 7.005], [9.608, 6.411, 8.787], [4.755, 3.789, 8.556], [7.074, 3.84, 9.906], [3.435, 6.613, 13.35], [10.548, 10.256, 11.444], [3.973, 8.956, 6.157], [9.479, 4.55, 12.64], [6.451, 1.424, 7.077], [7.69, 2.059, 11.65], [2.188, 9.194, 15.01], [10.213, 9.863, 7.635], [10.492, 5.069, 11.494], [0.726, 3.818, 10.791], [1.187, 9.284, 5.558], [5.577, 6.068, 9.682], [3.916, 2.689, 12.436], [9.506, 5.06, 7.889], [9.695, 5.961, 10.362], [2.04, 10.08, 13.712], [5.422, 9.258, 8.475], [1.712, 4.614, 7.615], [3.032, 2.526, 6.882], [6.487, 8.022, 6.426], [5.645, 2.652, 6.364], [4.028, 6.551, 9.909], [9.346, 2.083, 6.339], [3.34, 6.514, 8.456], [2.411, 8.58, 6.429], [6.914, 4.845, 7.623], [6.341, 8.488, 15.272], [8.411, 7.38, 8.162], [0.46, 9.399, 10.137], [6.637, 0.108, 12.917], [1.407, 2.374, 10.64], [0.404, 7.352, 8.559], [8.251, 6.157, 5.839], [1.647, 2.975, 7.637], [6.047, 0.08, 6.273], [2.777, 5.488, 12.409], [5.942, 1.275, 8.609], [6.691, 3.315, 11.369], [10.173, 9.781, 6.014], [5.779, 10.438, 9.499], [8.738, 3.546, 5.855], [4.739, 10.377, 10.728], [0.667, 8.96, 8.579], [5.134, 2.891, 11.376], [3.237, 9.8, 12.666], [5.391, 8.342, 12.626], [1.084, 8.877, 18.738], [2.595, 4.599, 22.846], [9.592, 4.593, 22.852], [0.843, 0.458, 22.554], [0.848, 7.183, 23.947], [8.003, 9.376, 19.841], [8.986, 10.149, 11.951], [7.846, 5.708, 22.567], [8.198, 10.604, 16.785], [7.846, 0.459, 22.561], [6.097, 6.039, 24.378], [0.827, 3.179, 22.363], [4.344, 1.93, 23.947], [9.838, 9.75, 20.754], [2.593, 0.79, 24.364], [3.376, 5.473, 18.086], [6.092, 3.227, 24.331], [2.5, 9.676, 20.759], [2.603, 8.483, 24.31], [4.362, 8.432, 22.359], [0.839, 1.931, 23.946], [5.538, 7.034, 19.53], [4.353, 7.185, 23.946], [6.857, 4.535, 12.367], [9.599, 8.48, 24.324], [9.124, 9.165, 15.93], [2.599, 6.043, 24.37], [2.586, 3.229, 24.313], [6.098, 9.844, 22.842], [1.159, 7.701, 20.293], [9.595, 0.785, 24.372], [4.347, 0.459, 22.552], [6.103, 8.481, 24.322], [5.322, 1.788, 18.029], [8.056, 2.942, 20.228], [6.098, 4.594, 22.855], [9.792, 2.076, 20.09], [4.316, 8.954, 20.064], [2.657, 4.309, 20.784], [7.372, 6.026, 19.395], [6.089, 0.784, 24.37], [4.422, 3.24, 19.272], [0.566, 3.684, 18.196], [7.842, 1.931, 23.954], [6.155, 9.592, 20.736], [9.594, 9.844, 22.845], [3.079, 7.149, 20.326], [9.601, 6.037, 24.376], [4.352, 3.18, 22.366], [6.124, 5.876, 14.37], [4.35, 5.707, 22.562], [0.476, 0.368, 19.346], [0.717, 9.741, 12.821], [8.594, 2.251, 16.834], [8.577, 7.516, 19.721], [9.585, 3.228, 24.33], [7.84, 3.178, 22.369], [2.596, 9.848, 22.839], [0.936, 5.893, 19.403], [0.844, 5.705, 22.561], [4.215, 5.413, 19.88], [1.78, 1.899, 19.99], [0.666, 3.789, 20.145], [6.92, 6.261, 17.486], [8.122, 0.686, 14.748], [6.989, 9.324, 18.008], [3.612, 2.084, 20.594], [9.413, 4.566, 20.796], [0.842, 8.43, 22.361], [7.85, 7.184, 23.953], [5.797, 7.886, 17.163], [7.852, 8.429, 22.364], [1.652, 5.057, 17.449], [1.191, 5.837, 12.284], [8.237, 9.023, 14.043], [1.006, 0.881, 17.349], [1.902, 1.119, 14.318], [6.137, 0.827, 16.327], [4.364, 0.635, 19.52], [8.417, 6.961, 13.336], [8.112, 4.241, 18.647], [8.036, 5.25, 13.692], [2.298, 8.316, 16.864], [6.928, 1.643, 19.285], [7.735, 3.825, 16.735], [6.203, 4.715, 20.636], [9.179, 10.51, 18.528], [7.015, 3.138, 14.681], [3.635, 1.515, 16.801], [5.951, 3.47, 17.092], [1.078, 6.51, 16.583], [2.014, 1.819, 16.104], [5.019, 7.263, 14.232], [1.971, 3.7, 16.054], [4.184, 7.299, 15.962], [4.148, 8.792, 18.086], [6.388, 1.453, 14.511], [8.641, 4.972, 15.5]]}, "run_times": ["melt and quench of 2 cells with the learned potential PET-MAD, 64 runs (170 atoms): 3,307 to 7,091 s each on 4 vCPUs (AMD EPYC, Intel Xeon).", "r²SCAN relaxation, 127 runs (170 atoms): 112 to 1,051 s each on 16 vCPUs (AMD EPYC, Intel Xeon).", "HSE06 single point, 4 runs (170 atoms): 429 to 949 s each on 16 vCPUs (AMD EPYC, Intel Xeon)."]}